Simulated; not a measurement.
{"series": "exchange with a surface group, as the face changes (reaction: Si(SiH₃)₄(g) + H* → Si(SiH₃)₃* + SiH₄(g); crystal: Ge; cover of the other sites: H; at a surface Ge atom)", "what_changes": "the face", "about": "These values are gathered from the members' own records, and the series may have further members that aren't given here. A pair of members is compared in the methods that have both. The methods disagree on it if two put it in opposite orders, each by more than any stated margin, and it's otherwise too close to tell if one is within that margin. Signs are counted likewise. A percentage is null where the mean size is within the margin. Agreement between methods doesn't show that they're right.", "quantities": [{"quantity": "the adsorption energy, in eV", "methods_and_checks": ["Plane-wave PAW DFT on slabs in the DFT code, with no zero-point terms. A learned potential proposed the structures, r²SCAN+rVV10 converged them, and any other method is a single point on those. This sort of step hasn't been checked against measurements. Where 17 of our saddles' energies from the gas were set against experiments, mostly for small molecules on silicon and metals, r²SCAN+rVV10 was off by 0.38 eV on average (70% of their mean size), and too low in 16. On the same structures the error was 0.30 eV (55%) in rev-vdW-DF2, 0.28 eV (51%) in RPBE. RPBE has no dispersion term, so can put a state that dispersion binds, as it does a large adsorbed molecule, far too high. The methods' agreement is therefore also counted without it."], "members": [{"member": "(001)-2×1", "r²SCAN+rVV10": -0.53, "HSE06-D3(BJ)": -0.82, "rev-vdW-DF2": -0.52, "RPBE": 0.47, "ωB97M-V": -0.72}, {"member": "(110)", "r²SCAN+rVV10": -0.34, "HSE06-D3(BJ)": -0.56, "rev-vdW-DF2": -0.37, "RPBE": 0.24, "ωB97M-V": -0.45}], "agreement": {"margin": 0.03, "all methods but RPBE": {"on_each_member's_sign": {"agree": 2, "disagree": 0}, "on_each_pair's_order": {"agree": 1, "disagree": 0}}, "all methods": {"on_each_member's_sign": {"agree": 0, "disagree": 2}, "on_each_pair's_order": {"agree": 0, "disagree": 1}}, "HSE06-D3(BJ) against r²SCAN+rVV10": {"on_each_member's_sign": {"agree": 2, "disagree": 0}, "on_each_pair's_order": {"agree": 1, "disagree": 0}, "mean_difference": -0.255, "mean_absolute_difference_as_percent_of_the_mean_size": 58.6, "mean_absolute_difference_in_changes_between_members_as_percent_of_their_mean_size": 36.8}, "rev-vdW-DF2 against r²SCAN+rVV10": {"on_each_member's_sign": {"agree": 2, "disagree": 0}, "on_each_pair's_order": {"agree": 1, "disagree": 0}, "mean_difference": -0.01, "mean_absolute_difference_as_percent_of_the_mean_size": 4.6, "mean_absolute_difference_in_changes_between_members_as_percent_of_their_mean_size": 21.1}, "ωB97M-V against r²SCAN+rVV10": {"on_each_member's_sign": {"agree": 2, "disagree": 0}, "on_each_pair's_order": {"agree": 1, "disagree": 0}, "mean_difference": -0.15, "mean_absolute_difference_as_percent_of_the_mean_size": 34.5, "mean_absolute_difference_in_changes_between_members_as_percent_of_their_mean_size": 42.1}, "RPBE against r²SCAN+rVV10": {"on_each_member's_sign": {"agree": 0, "disagree": 2}, "on_each_pair's_order": {"agree": 0, "disagree": 1}, "mean_difference": 0.79, "mean_absolute_difference_as_percent_of_the_mean_size": 181.6, "mean_absolute_difference_in_changes_between_members_as_percent_of_their_mean_size": 221.1}}}, {"quantity": "the reaction energy, in eV", "methods_and_checks": ["Plane-wave PAW DFT on slabs in the DFT code, with no zero-point terms. A learned potential proposed the structures, r²SCAN+rVV10 converged them, and any other method is a single point on those. This sort of step hasn't been checked against measurements. Where 17 of our saddles' energies from the gas were set against experiments, mostly for small molecules on silicon and metals, r²SCAN+rVV10 was off by 0.38 eV on average (70% of their mean size), and too low in 16. On the same structures the error was 0.30 eV (55%) in rev-vdW-DF2, 0.28 eV (51%) in RPBE. RPBE has no dispersion term, so can put a state that dispersion binds, as it does a large adsorbed molecule, far too high. The methods' agreement is therefore also counted without it."], "members": [{"member": "(001)-2×1", "r²SCAN+rVV10": -0.7, "HSE06-D3(BJ)": -0.99, "rev-vdW-DF2": -0.72, "RPBE": 0.16, "ωB97M-V": -0.89}, {"member": "(110)", "r²SCAN+rVV10": -0.42, "HSE06-D3(BJ)": -0.65, "rev-vdW-DF2": -0.45, "RPBE": 0.34, "ωB97M-V": -0.56}, {"member": "(111)", "r²SCAN+rVV10": -0.53, "HSE06-D3(BJ)": -0.82, "rev-vdW-DF2": -0.57, "RPBE": 0.22, "ωB97M-V": -0.7}], "agreement": {"margin": 0.03, "all methods but RPBE": {"on_each_member's_sign": {"agree": 3, "disagree": 0}, "on_each_pair's_order": {"agree": 3, "disagree": 0}}, "all methods": {"on_each_member's_sign": {"agree": 0, "disagree": 3}, "on_each_pair's_order": {"agree": 3, "disagree": 0}}, "HSE06-D3(BJ) against r²SCAN+rVV10": {"on_each_member's_sign": {"agree": 3, "disagree": 0}, "on_each_pair's_order": {"agree": 3, "disagree": 0}, "mean_difference": -0.27, "mean_absolute_difference_as_percent_of_the_mean_size": 49.1, "mean_absolute_difference_in_changes_between_members_as_percent_of_their_mean_size": 21.4}, "rev-vdW-DF2 against r²SCAN+rVV10": {"on_each_member's_sign": {"agree": 3, "disagree": 0}, "on_each_pair's_order": {"agree": 3, "disagree": 0}, "mean_difference": -0.03, "mean_absolute_difference_as_percent_of_the_mean_size": 5.5, "mean_absolute_difference_in_changes_between_members_as_percent_of_their_mean_size": 7.1}, "ωB97M-V against r²SCAN+rVV10": {"on_each_member's_sign": {"agree": 3, "disagree": 0}, "on_each_pair's_order": {"agree": 3, "disagree": 0}, "mean_difference": -0.167, "mean_absolute_difference_as_percent_of_the_mean_size": 30.3, "mean_absolute_difference_in_changes_between_members_as_percent_of_their_mean_size": 17.9}, "RPBE against r²SCAN+rVV10": {"on_each_member's_sign": {"agree": 0, "disagree": 3}, "on_each_pair's_order": {"agree": 3, "disagree": 0}, "mean_difference": 0.79, "mean_absolute_difference_as_percent_of_the_mean_size": 143.6, "mean_absolute_difference_in_changes_between_members_as_percent_of_their_mean_size": 39.3}}}]}